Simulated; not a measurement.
{"formula": "Ba3In11", "space_group": "Immm", "property": "relaxed structure and formation energy", "method": {"name": "r²SCAN", "program": "dft", "known_error": "On alloys and other crystals with few anions or none in our tests, it missed measured formation enthalpies by 0.05 eV per atom and volumes by 1.5% on average. Its competing phases and elements may have used any of our builds. Put on one zero, their energies agreed within 0.13 meV per atom in nine of ten, but about one magnetic run in fifty ended in another state."}, "notes": ["A learned potential took the relaxation's first steps, and DFT finished it. No distortion of lower symmetry was looked for, except any that an order of spins or orbitals brings, so the crystal may be unstable against one.", "The hull is built from a list of measured and predicted phases of these elements, in the same method. Most of those were relaxed by a learned potential and then loosely by DFT, which in a few left the potential's cell as it was.", "The states at the Fermi level are averaged over about 0.1 eV.", "A label such as Ba1 counts that element's sites, in the structure's order.", "The formation energy is relative to bcc Ba and tetragonal In.", "Our list of phases has no other structure of this formula, so none was compared."], "values": {"formation_energy_eV_per_atom": -0.485, "energy_above_hull_meV_per_atom": 43, "cohesive_energy_eV_per_atom": 2.81, "band_gap_eV": 0.0, "states_at_fermi_level_per_eV_per_atom": 0.41, "unenhanced_sommerfeld_coefficient_mJ_per_K2_per_mol_of_atoms": 0.97, "density_g_per_cm3": 6.6, "volume_Å3_per_atom": 30.1, "magnetic_order": "none", "dimensions_of_bonding": 3, "is_polar": false, "nearest_neighbours_Å": {"In–In": 2.93, "Ba–In": 3.6}, "neighbours": {"Ba1": "16 In (8 at 3.76, 4 at 3.82 and 4 at 4.16 Å)", "Ba2": "14 In at 3.60 to 3.97 Å", "In1": "8 In (4 at 3.38 and 4 at 3.42 Å) and 4 Ba at 3.71 Å [cuboctahedron]", "In2": "8 In (2 at 3.03, 4 at 3.35 and 2 at 3.42 Å) and 4 Ba (2 at 3.60 and 2 at 4.16 Å)", "In3": "6 In at 3.00 to 3.38 Å and 4 Ba (2 at 3.61, 1 at 3.82 and 1 at 3.97 Å) [2 more In at 3.95 Å]", "In4": "5 In (1 at 2.93, 2 at 3.00 and 2 at 3.03 Å) and 4 Ba (2 at 3.71 and 2 at 3.76 Å)"}, "lowest_mixture_of_other_formulas": [{"formula": "BaIn4", "space_group": "I4/mmm", "share_of_atoms": 0.893, "formation_energy_eV_per_atom": -0.513, "structure_is_from": "the Materials Project"}, {"formula": "BaIn2", "space_group": "Imma", "share_of_atoms": 0.107, "formation_energy_eV_per_atom": -0.655, "structure_is_from": "the Materials Project"}], "energy_above_that_mixture_meV_per_atom": 43}, "structure": {"cell": {"a": 5.013, "b": 11.308, "c": 14.87}, "sites": [["Ba", "2a", 0, 0, 0], ["Ba", "4i", 0, 0, 0.3156], ["In", "2d", 0.5, 0, 0.5], ["In", "4h", 0, 0.2062, 0.5], ["In", "8l", 0, 0.2747, 0.149], ["In", "8l", 0, 0.3706, 0.3393]], "relaxed_in": "r²SCAN", "before_relaxation": {"source": "a calculated one from the Alexandria database", "space_group": "Immm", "cell": {"a": 5.018, "b": 11.576, "c": 14.918}, "sites": [["Ba", "2a", 0, 0, 0], ["Ba", "4i", 0, 0, 0.3155], ["In", "2d", 0.5, 0, 0.5], ["In", "4h", 0, 0.2076, 0.5], ["In", "8l", 0, 0.2737, 0.1474], ["In", "8l", 0, 0.3719, 0.3386]]}}, "notes_on_the_results": {"notes": ["The relaxed crystal is itself among the listed phases, one built by analogy with a form of Sr₃In₁₁.", "No moments survive from a start with parallel spins."]}, "run_times": {"relaxation_and_ground_state": ["The learned potential PET-MAD, first guess at the structure, which DFT may not use (14 atoms): 11 s on 4 vCPUs (AMD EPYC).", "r²SCAN single point, 2 runs (14 atoms): 15 s (24 k-points, spin-polarised) and 15 s (96 k-points, light settings) on 4 vCPUs (AMD EPYC).", "r²SCAN single point, 2 runs (14 atoms): 10 s (96 k-points, spin-polarised, light settings) and 13 s (288 k-points) on 16 vCPUs (AMD EPYC).", "r²SCAN relaxation (14 atoms, 96 k-points, 6 steps): 17 s on 16 vCPUs (AMD EPYC).", "r²SCAN single point with band energies (14 atoms, 135 k-points, bands at 114 k-points): 23 s on 16 vCPUs (AMD EPYC).", "Together these used 20 vCPU-minutes."]}}